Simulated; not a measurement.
{"formula": "AuV2O6", "space_group": "Ibam", "property": "orbital make-up of the electronic states", "method": {"name": "r²SCAN+U (U = 1 eV on V), with Löwdin's projections of the states", "program": "our DFT code", "known_error": "In our tests on eleven compounds of Cr to Ni, VASP's U, which acts on other orbitals than our DFT code's, gave the d states 1 to 9 points more of the valence edge, in one made the lowest empty state another band's, and moved the d states' centre up by up to 0.4 eV and the anion's p down by up to 0.6 in the five where those were compared, while another choice of orbitals often changes a share by 10 to 60% of itself."}, "notes": ["Our DFT code projects the states on free atoms' orbitals, made orthogonal by Löwdin's method, and our own script averages over energy, so counts and shares are approximate.", "A shell's centre is the mean energy of the middle 80% of its filled states, over all its element's atoms, and its marks are the means around their 10% and 90% points. Its count includes its share of the bonds, so a formally empty shell has one too.", "What a shell has below the lowest energy that is counted, as in the 2s bands of N, O and F, is left out, so its count can be short.", "Energies are from the valence-band top, and states are counted down to −12 eV. A shell may have gaps between its marks, so its centre is a mean and needn't be a level. Weight in a distant band can pull a mark far out, and the centre too.", "The U lowers the filled states of the shell that it acts on and raises the empty ones, so these figures depend on its size.", "The shares of the highest filled and the lowest empty state are means over any states that are degenerate with them. Those within 0.3 eV can differ, since a flatter band nearby can outweigh that state.", "The rest of the states lies in shells that aren't named, such as most elements' outer s, or in no orbital, as between the atoms. Most metals' empty p shells aren't projected on, so their neighbours' counts and shares take in part of that weight.", "These states are calculated without spin–orbit coupling, which would split Au 5d.", "The remaining notes are on the crystal's structure and ground state.", "With spin–orbit coupling a gap in r²SCAN+U is usually too narrow, so it needn't be nearer the real one than the gap without.", "r²SCAN+U can choose the wrong magnetic order, or give one to a crystal that really has none."], "caution": "The crystal's structure or ground state is in some doubt; see the notes after the results.", "structure": {"cell": {"a": 5.836, "b": 13.86, "c": 6.591}, "sites": [["Au", "4a", 0, 0, 0.25], ["V", "8j", 0.2412, 0.3216, 0], ["O", "8j", 0.0205, 0.7428, 0], ["O", "16k", 0.2388, 0.1107, 0.2906]], "relaxed_in": "r²SCAN+U (U = 1 eV on V)", "starting_structure": "a calculated one from the Alexandria database"}, "values": {"filled_shells": {"Au 5d": {"electrons_per_atom": 9.1, "centre_eV": -3.83, "lower_mark_eV": -6.3, "upper_mark_eV": -1.5}, "V 3d": {"electrons_per_atom": 2.9, "centre_eV": -4.69, "lower_mark_eV": -6.2, "upper_mark_eV": -2.3}, "O 2p": {"electrons_per_atom": 4.8, "centre_eV": -3.95, "lower_mark_eV": -6.1, "upper_mark_eV": -1.8}}, "shares_within_0.3_eV_of_the_valence_band_top_percent": {"Au 5d": 38, "O 2p": 35, "V 3d": 19, "the rest": 8}, "shares_within_0.3_eV_of_the_conduction_band_bottom_percent": {"Au 5d": 37, "O 2p": 32, "V 3d": 24, "the rest": 7}, "shares_of_the_highest_filled_state_percent": {"O 2p": 38, "Au 5d": 36, "V 3d": 18, "the rest": 7}, "shares_of_the_lowest_empty_state_percent": {"Au 5d": 36, "V 3d": 30, "O 2p": 28, "the rest": 7}}, "ground_state": {"method": "r²SCAN+U", "program": "our DFT code", "energy_above_hull_meV_per_atom": 107, "magnetic_order": "antiferromagnetic"}, "notes_on_the_results": {"notes": ["The remaining notes are on the crystal's structure and ground state.", "Another structure of this formula, one built by analogy with a form of CuV₂O₆, in space group P-1, lies 54 meV per atom below the crystal.", "The crystal has moments on Au, which has no U, and in our tests on such compounds the gap in r²SCAN+U was typically a third of HSE06's."]}, "run_times": {"this_property": ["Our DFT code, r²SCAN+U single point with density of states (18 atoms, 6×6×6 k-mesh, 11×11×11 k-mesh for the density of states, spin-polarised): 1.8 min on 16 vCPUs (AMD EPYC)."]}}